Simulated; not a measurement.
{"formula": "Zr3N2", "space_group": "P-3m1", "property": "optical response and colour of a metal", "method": {"name": "r²SCAN", "program": "dft", "known_error": "In our tests on 21 metals, its reflectance near 633 nm missed the measured one by 4 percentage points in the median, but by 19 to 28 in copper, TiN and AuAl₂, and in an earlier test by 38 in VN."}, "notes": ["The spectrum is that of independent particles, without local fields or spin–orbit coupling. The free electrons' damping isn't calculated, but taken as 0.1 eV. The transitions between bands are smeared by 0.1 eV, and their lifetimes, which would smooth peaks and dips, are left out.", "A reflectance is a flat surface's at normal incidence, and the colour is that of its mirror reflection in daylight. They and ε are means over polarisations. The film is free-standing and has that mean ε, and the sunlight is AM1.5G. The sphere is far smaller than the wavelength, and a value for a range is a mean over photon energy. The dip is the lowest clear local minimum from 390 to 750 nm, and its place is only rough.", "The lowest plasmon is taken as the first energy at which ε₁ rises through zero with an ε₂ under 2, or under 5 if that zero is sharp. The strongest peak of energy loss can lie far higher. Over 8 eV ε₁ often grazes zero, so the plasmon can be many eV wide, and another zero could have counted. Its energy hasn't been tested against measurement."], "values": {"unscreened_plasma_energy_of_free_electrons_eV": 3.51, "least_unscreened_plasma_energy_over_polarisations_eV": 3.43, "polarisation_of_plasmon_and_onset": "none, as they are those of the mean ε", "lowest_plasmon_eV": 14.85, "interband_onset_eV": null, "reflectance_percent": {"450 nm": 52, "550 nm": 64, "633 nm": 54, "650 nm": 53}, "permittivity_at_633_nm": {"ε1": 3.0, "ε2": 23}, "dip_in_reflectance": {"wavelength_nm": 660, "reflectance_percent": 53}, "interband_ε2": {"0.5 eV": 43, "0.75 eV": 43, "1 eV": 49, "1.25 eV": 25, "1.5 eV": 20, "2 eV": 25, "3 eV": 9.5, "5 eV": 5.6}, "colour_CIELAB": {"L*": 82, "a*": -7, "b*": 8, "C*": 11}, "sunlight_absorbed_by_an_opaque_piece_percent": 41, "daylight_through_a_10_nm_film_percent": 21, "width_of_hyperbolic_range_eV": 0.0, "absorption_of_a_small_sphere_in_water_um2_per_um3": {"400 to 700 nm": 20, "700 to 1350 nm": 5.4}, "mean_interband_ε2_from_800_to_2500_nm": 36}, "structure": {"cell": {"a": 3.227, "c": 8.03}, "sites": [["Zr", "1a", 0, 0, 0], ["Zr", "2d", "1/3", "2/3", 0.3323], ["N", "2d", "1/3", "2/3", 0.8391]], "relaxed_in": "r²SCAN", "starting_structure": "a calculated one from the Alexandria database"}, "ground_state": {"method": "r²SCAN", "program": "dft", "energy_above_hull_meV_per_atom": 72, "magnetic_order": "none"}, "notes_on_the_results": {"notes": ["The free electrons' plasma energy is 3.51 eV (3.4 across c and 3.6 along c). The mean ε₁ first rises through zero at 0.62 eV, but with an ε₂ of 45 that is too damped to count as a plasmon. The lowest zero that is sharp, or has little loss, is the plasmon at 14.85 eV.", "Up to 8 eV, the mean ε₂ of the transitions between bands has local peaks of 51 at 0.9 eV and 8.5 at 6.0 eV. It is already over 1 at 0.3 eV, the lowest energy that is looked at, so no onset is given. A clear window, in which it stays under 1 just above the plasmon, is looked for only where the plasmon lies under 5 eV.", "Between 0.5 and 5 eV, a small sphere of it in water absorbs with its most prominent peak at 3.35 eV, where its cross-section for each volume is 60 μm² per μm³ and ε is −1.6 + 3.8i for the polarisation that absorbs most. The sphere's plasmon needs ε₁ near −3.5 and a small ε₂.", "From 0.88 eV to 1.19 eV, ε₁ is negative for one polarisation and positive for another, and that is the widest of several such stretches. But to count as hyperbolic it has to be larger in size than ε₂ in both, and no such range is 0.05 eV wide. Within that stretch it comes nearest at 0.94 eV, where ε is 7.6 + 40i across c and −16 + 79i along c.", "The remaining notes are on the crystal's structure and ground state.", "Another structure of this formula, one built by analogy with a form of Hf₃N₂, in space group R-3m, lies 57 meV per atom below the crystal."]}, "run_times": {"this_property": ["r²SCAN single point with independent-particle optics (5 atoms, 882 k-points, 62 bands, k·p interpolation between the k-points): 83 s on 4 vCPUs (AMD EPYC)."]}}